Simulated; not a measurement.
{"formula": "La3Rh2Pd2Ge4", "space_group": "Immm", "property": "plasma frequency and Fermi velocity", "method": {"name": "r²SCAN", "program": "The DFT code and BoltzTraP2 26.3.1", "known_error": "In our tests on 28 metals, its plasma frequencies missed the measured ones by 13% in the median and were mostly too high, most of all in the magnets Fe and FeSn, at 1.7 and 2.6 times the measured."}, "notes": ["BoltzTraP2 interpolated the bands from 1149 irreducible k-points. The sums over the Fermi surface are at 300 K, without spin–orbit coupling. The plasma frequency is Drude's, unscreened. All electrons are taken to have one mean free path λ, which isn't calculated. Correlations that make electrons heavier are left out."], "values": {"plasma_frequency_eV": 2.76, "rms_fermi_velocity_1e5_m_per_s": 3.18, "resistivity_times_mean_free_path_1e-16_ohm_m2": 22.8, "lowest_plasma_frequency_eV": 2.38, "highest_plasma_frequency_eV": 3.34, "resistivity_times_mean_free_path_along_best_axis_1e-16_ohm_m2": 14.7, "resistivity_times_mean_free_path_along_worst_axis_1e-16_ohm_m2": 32.7}, "structure": {"cell": {"a": 4.166, "b": 4.338, "c": 25.377}, "sites": [["La", "2a", 0, 0, 0], ["La", "4j", 0.5, 0, 0.3526], ["Rh", "4i", 0, 0, 0.2502], ["Pd", "4j", 0.5, 0, 0.0997], ["Ge", "4i", 0, 0, 0.4505], ["Ge", "4j", 0.5, 0, 0.1991]], "relaxed_in": "r²SCAN", "starting_structure": "a calculated one from the Open Quantum Materials Database"}, "ground_state": {"method": "r²SCAN", "program": "dft", "energy_above_hull_meV_per_atom": 0, "magnetic_order": "none"}, "notes_on_the_results": {"notes": ["The plasma frequency is 3.34 eV along a, 2.45 along c and 2.38 along b, with a root mean square of 2.76. On their own k-mesh, these sums have 0.60 states per eV and atom at the Fermi level.", "The resistivity times λ is 14.7 × 10⁻¹⁶ Ω m² along a, 30.1 along b and 32.7 along c, with a harmonic mean of 22.8."]}, "run_times": {"this_property": ["r²SCAN single point with band energies, 7 runs (11 atoms, 200 k-points): from 17 s (bands at 75 k-points) to 54 s (bands at 1,149 k-points) on 16 vCPUs (AMD EPYC), summing to 3.6 min.", "BoltzTraP2, band interpolation and Boltzmann transport, 4 runs (11 atoms, 9 bands): from 4 s (75 irreducible k-points) to 11 s (1,149 irreducible k-points) on 4 vCPUs (AMD EPYC), summing to 24 s.", "Together these used 59 vCPU-minutes."]}}